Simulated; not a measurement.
{"formula": "HfB", "space_group": "Pnma", "property": "Bader charges", "method": {"name": "r²SCAN, with Bader's analysis of the density", "program": "our DFT code", "known_error": "In our tests on over 100 crystals, our DFT code's and VASP's mean charges of an element differed by 0.01 e in the median, and by about 0.3 e at most, in perchlorates, where our DFT code's match a calculation with all the electrons."}, "notes": ["A Bader charge is not an oxidation state: in a salt it's usually smaller, and in an alloy it also counts how the atoms share the space.", "Our own script averages the atoms' charges, and gives any maximum of the density on a bond between two like atoms of a non-metal or metalloid to those atoms.", "Electrons between the atoms, as in an electride, count as an atom's unless the density has a maximum there.", "The values leave out spin–orbit coupling."], "structure": {"cell": {"a": 6.522, "b": 3.218, "c": 4.921}, "sites": [["Hf", "4c", 0.1779, 0.25, 0.1253], ["B", "4c", 0.0292, 0.25, 0.5944]], "relaxed_in": "r²SCAN", "starting_structure": "a calculated one from the Alexandria database"}, "values": {"mean_charges_e": {"Hf": 1.37, "B": -1.37}, "mean_basin_volumes_Å3": {"Hf": 13.8, "B": 12.0}}, "ground_state": {"method": "r²SCAN", "program": "our DFT code", "energy_above_hull_meV_per_atom": 14, "magnetic_order": "none"}, "run_times": {"this_property": ["Our DFT code, r²SCAN single point with Bader charges (8 atoms, 864 k-points): 30 s on 4 vCPUs (AMD EPYC)."]}}